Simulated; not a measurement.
{"formula": "CuPN2", "space_group": "I-42d", "property": "point defect", "of": {"defect": "Mg on Cu's site"}, "method": {"name": "HSE06 supercell at one k-point, with the atoms held where r²SCAN left them after a search in PBEsol, and corrected for its size", "program": "VASP 6.6.1, with our DFT code for the band gap and the permittivities, and pydefect 0.10.1 for the correction", "known_error": "Twenty donors' levels were 0.13 eV from measured ones on average, but the eight deeper than 0.1 eV were 0.3 off and the worst 1.2."}, "notes": ["Charges from +1 to −1 were calculated, in a supercell of 96 atoms whose images lie 9.9 Å apart. There, at one mean-value k-point, away from Γ, VASP relaxed seven defect structures with PBEsol, and then, with r²SCAN, the best at each charge that the defect held. A relaxation stops, often at its first step in the second functional, once it is predicted to gain under 4 meV more in the first or 8 meV in the second, and that gain is counted. One that runs out of steps may have up to 50 meV left. The size correction (after Kumagai and Oba) uses a static permittivity of 10.3 to 10.4 by axis.", "Only the nearest neighbours are listed, so longer bonds may be left out.", "The remaining notes are on the crystal's structure and ground state.", "The gap in r²SCAN is typically 20 to 30% too narrow, by our tests."], "caution": "Some of these results are doubtful; see the notes after them.", "values": {"host_band_gap_eV": 3.29, "stable_charges": [1, 0], "transition_levels": [{"charges": "+1/0", "above_valence_band_eV": 3.23, "below_conduction_band_eV": 0.05, "kind": "shallow donor"}]}, "structure": {"cell": {"a": 4.461, "c": 7.692}, "sites": [["Cu", "4a", 0, 0, 0], ["P", "4b", 0, 0, 0.5], ["N", "8d", 0.3341, 0.25, 0.125]], "relaxed_in": "r²SCAN", "starting_structure": "a calculated one from the Materials Project"}, "ground_state": {"method": "r²SCAN", "program": "our DFT code", "energy_above_hull_meV_per_atom": 16, "magnetic_order": "none"}, "notes_on_the_results": {"notes": ["VASP then ran HSE06 on two of the defect's structures and on the perfect cell, with the atoms held. Those are the states that were stable in r²SCAN or might become so, and the hybrid hasn't tested any other charge. The valence-band top is the perfect cell's highest level, moved by r²SCAN's step from its k-point to the true top, and the gap of 3.3 eV is HSE06's by our DFT code.", "As the Fermi level rises through the gap, the defect's charge goes from +1 to 0. (+1/0) is shallow: no deeper state of its electron was found, and a hydrogen-like model with a calculated band mass of 0.41 free-electron masses binds it by roughly 0.052 eV. No negative state was found to be stable in the gap.", "Counting from the valence-band top, the study from r²SCAN's energies, in the same gap, has (+1/0) shallow, about 0.052 eV from the conduction-band bottom by a hydrogen-like model.", "At a charge of +1, it has 4 N at 2.08 Å, where Cu had 4 N at 2.09 Å.", "In HSE06 some of the charge is in a band at a charge of 0, so that state is left out.", "At a charge of −1 the extra electrons spread widely from each of the search's usual starting structures that settled in PBEsol, whose conduction band lies too low. So two distorted starting structures were relaxed again at a k-point where that band lies 0.70 eV higher. The lowest structure that kept those electrons localised was relaxed in r²SCAN at the usual k-point, and kept them there too.", "These further numbers aren't settled. A state at a charge of 0 isn't counted, since some of the charge is in a band. If it is counted, then by HSE06's own states, at +1 and 0, (+1/0) lies 0.22 eV inside the conduction band. The energy of so spread an electron depends on the cell. At its one k-point, the perfect crystal's lowest empty level lies 0.60 eV above the conduction-band bottom, and the electron gains up to 0.14 eV by exchange with itself.", "A shallow level's depth isn't the hybrid's own, since the model takes its mass and permittivity from the study in r²SCAN. HSE06 often makes so wide a gap too narrow, by a few tenths of an eV or, in the widest, by over 2 eV, so levels may lie further from one edge or both than is given, and one just inside the true gap may be missed."]}, "run_times": {"this_property": ["Our DFT code, r²SCAN single point (8 atoms, 5×5×5 k-mesh): 5 s on 4 vCPUs (AMD EPYC).", "Our DFT code, HSE06 single point with band energies (8 atoms, 5×5×5 k-mesh, bands at 2 k-points): 12 s on 16 vCPUs (AMD EPYC).", "Our DFT code, r²SCAN single point with band energies (8 atoms, 245 k-points, bands at 4 k-points): 7 s on 4 vCPUs (AMD EPYC).", "Our DFT code, r²SCAN DFPT Γ-point phonons, permittivity and Born charges with their ground state (8 atoms, 200 k-points, further k-points of its own for the field's response): 14 s on 16 vCPUs (AMD EPYC).", "pydefect, finite-size charge corrections, 8 runs: 3 to 4 s each on 4 vCPUs (AMD EPYC), summing to 25 s.", "Its runs, timed or not, include those on the perfect crystal, and the semilocal search for the defect's structures."]}}